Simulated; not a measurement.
{"formula": "SCl2", "space_group": "P2_12_12_1", "property": "effective masses", "method": {"name": "r²SCAN+rVV10 without spin–orbit coupling or phonons, as the bare bands' conductivity masses, averaged over each edge's carriers at 300 K", "program": "The DFT code and BoltzTraP2 26.3.1"}, "notes": ["A carrier's mass is the harmonic mean over directions.", "The distance to the next band is the least at one k-point, among the states within 0.1 eV of the edge.", "Coordinates of k are in the reciprocal axes of the conventional cell.", "The remaining notes are on the crystal's structure and ground state.", "In a crystal of molecules, the gap in r²SCAN+rVV10 was typically 35 to 45% narrower than by G₀W₀ in our tests."], "caution": "Some of these results are doubtful; see the notes after them.", "structure": {"cell": {"a": 3.936, "b": 9.079, "c": 16.91}, "sites": [["S", "4a", 0.129, 0.2088, 0.3553], ["S", "4a", 0.2343, 0.3031, 0.8096], ["Cl", "4a", 0.0289, 0.2974, 0.921], ["Cl", "4a", 0.0229, 0.5199, 0.0917], ["Cl", "4a", 0.0587, 0.4983, 0.7669], ["Cl", "4a", 0.0686, 0.8646, 0.0733]], "relaxed_in": "r²SCAN+rVV10", "starting_structure": "a measured one from the Crystallography Open Database"}, "values": {"electron_mass_mₑ": 2.1, "electron_masses_by_direction_mₑ": {"along b": 0.93, "along a": 4.5, "along c": 6.0}, "electron_density_of_states_mass_mₑ": 3.2, "effective_density_of_conduction_states_at_300_K_per_cm3": 1.4e+20, "conduction_bottom_at": "Γ", "distance_to_the_next_conduction_band_eV": 0.0, "hole_mass_mₑ": 17, "hole_masses_by_direction_mₑ": {"along c": 15, "along b": 18, "along a": 20}, "hole_density_of_states_mass_mₑ": 17, "effective_density_of_valence_states_at_300_K_per_cm3": 1.8e+21, "valence_top_at": "zone-boundary point k = (0.5, 0.5, 0)", "distance_to_the_next_valence_band_eV": 0.0}, "ground_state": {"method": "r²SCAN+rVV10", "program": "dft", "energy_above_hull_meV_per_atom": 61, "magnetic_order": "none"}, "notes_on_the_results": {"notes": ["Two bands meet at the valence top, to within 5 meV.", "The remaining notes are on the crystal's structure and ground state.", "Its volume ends 6% smaller than in the measured structure from which it began. The calculation leaves out thermal and zero-point expansion."], "on_the_method": {"known_error": "We have no test on crystals of molecules or on bands as narrow as its holes', whose masses depend strongly on the functional, and whose real carriers often hop as small polarons."}}, "run_times": {"this_property": ["r²SCAN+rVV10 single point with band energies, 6 runs (24 atoms, 16 k-points): from 16 s (bands at 28 k-points) to 2.1 min (bands at 320 k-points) on 16 vCPUs (Intel Xeon), summing to 6.2 min.", "r²SCAN+rVV10 single point with band energies (24 atoms, 16 k-points, bands at 1 k-point): 27 s on 4 vCPUs (Intel Xeon).", "BoltzTraP2, band interpolation and Boltzmann transport (24 atoms, 12 bands, 456 irreducible k-points): 8 s on 4 vCPUs (AMD EPYC).", "Together these used 1.7 vCPU-hours."]}}